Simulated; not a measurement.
{"formula": "CuAuZn4", "space_group": "C2/m", "property": "relaxed structure and formation energy", "method": {"name": "r²SCAN", "program": "dft", "known_error": "On alloys and other crystals with few anions or none in our tests, it missed measured formation enthalpies by 0.05 eV per atom and volumes by 1.5% on average. Its competing phases and elements may have used any of our builds. Put on one zero, their energies agreed within 0.13 meV per atom in nine of ten, but about one magnetic run in fifty ended in another state."}, "notes": ["A learned potential took the relaxation's first steps, and DFT finished it. No distortion of lower symmetry was looked for, except any that an order of spins or orbitals brings, so the crystal may be unstable against one.", "The values with spin–orbit coupling rest on a further run, with no atom moved. All the others leave it out.", "The hull is built from a list of measured and predicted phases of these elements, in the same method. Most of those were relaxed by a learned potential and then loosely by DFT, which in a few left the potential's cell as it was.", "In our tests the cohesive energies of 22 transition metals missed by 0.4 eV per atom on average, and a compound carries its elements' errors in proportion.", "The states at the Fermi level are averaged over about 0.1 eV.", "The formation energy is relative to fcc Cu, fcc Au and hcp Zn.", "Our list of phases has no other structure of this formula, so none was compared."], "values": {"formation_energy_eV_per_atom": -0.082, "energy_above_hull_meV_per_atom": 80, "cohesive_energy_eV_per_atom": 2.28, "band_gap_eV": 0.0, "states_at_fermi_level_per_eV_per_atom": 0.29, "unenhanced_sommerfeld_coefficient_mJ_per_K2_per_mol_of_atoms": 0.69, "density_g_per_cm3": 9.55, "volume_Å3_per_atom": 15.13, "magnetic_order": "none", "formation_energy_with_spin_orbit_eV_per_atom": -0.088, "band_gap_with_spin_orbit_eV": 0.0, "states_at_fermi_level_with_spin_orbit_per_eV_per_atom": 0.3, "dimensions_of_bonding": 3, "is_polar": false, "nearest_neighbours_Å": {"Cu–Zn": 2.52, "Au–Zn": 2.63}, "neighbours": {"Cu": "8 Zn (4 at 2.52 and 4 at 2.60 Å) and 2 Au at 2.93 Å", "Au": "8 Zn (4 at 2.63 and 4 at 2.67 Å) and 2 Cu at 2.93 Å", "Zn": "2 Cu at 2.52 and 2.60 Å, 2 Au at 2.63 and 2.67 Å and 7 Zn at 2.65 to 3.05 Å"}, "lowest_mixture_of_other_formulas": [{"formula": "Cu5Zn8", "space_group": "I-43m", "share_of_atoms": 0.433, "formation_energy_eV_per_atom": -0.126, "structure_is_from": "the Materials Project"}, {"formula": "AuZn3", "space_group": "Pm-3n", "share_of_atoms": 0.4, "formation_energy_eV_per_atom": -0.18, "structure_is_from": "the Materials Project"}, {"formula": "Au2Zn3", "space_group": "Cmcm", "share_of_atoms": 0.167, "formation_energy_eV_per_atom": -0.211, "structure_is_from": "Alexandria"}], "energy_above_that_mixture_meV_per_atom": 80}, "structure": {"cell": {"a": 5.16, "b": 7.083, "c": 5.37, "beta": 112.34}, "sites": [["Cu", "2a", 0, 0, 0], ["Au", "2d", 0, 0.5, 0.5], ["Zn", "8j", 0.2472, 0.3093, 0.2333]], "relaxed_in": "r²SCAN", "before_relaxation": {"source": "a calculated one from the Alexandria database", "space_group": "C2/m", "cell": {"a": 5.159, "b": 7.243, "c": 5.499, "beta": 112.78}, "sites": [["Cu", "2a", 0, 0, 0], ["Au", "2d", 0, 0.5, 0.5], ["Zn", "8j", 0.2486, 0.3107, 0.2338]]}}, "notes_on_the_results": {"notes": ["No lower state came from starting with parallel spins."]}, "run_times": {"relaxation_and_ground_state": ["The learned potential PET-MAD, first guess at the structure, which DFT may not use (6 atoms): 7 s on 4 vCPUs (Intel Xeon).", "r²SCAN single point, 5 runs (6 atoms): from 6 s (96 k-points, spin-polarised) to 47 s (1,089 k-points) on 4 vCPUs, summing to 1.8 min.", "r²SCAN relaxation, 2 runs (6 atoms): 13 s (512 k-points, 8 steps) and 52 s (1,089 k-points, 6 steps) on 16 vCPUs (Intel Xeon).", "r²SCAN single point with band energies (6 atoms, 504 k-points, bands at 698 k-points): 16 s on 16 vCPUs (Intel Xeon).", "r²SCAN single point with density of states (6 atoms, 192 k-points, 1,536-point k-mesh for the density of states): 9 s on 16 vCPUs (Intel Xeon).", "r²SCAN+SOC single point with density of states (6 atoms, 192 k-points, 1,536-point k-mesh for the density of states): 59 s on 16 vCPUs (Intel Xeon).", "Together these used 47 vCPU-minutes."]}}